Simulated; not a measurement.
{"material": "amorphous SiO₂/largely crystalline HfO₂ with an oxide layer of 75% Pm and 25% Eu", "family": "dipole layers between amorphous silica and largely crystalline hafnia", "design": {"dopant": "Eu", "codopant": "Pm", "share": 75}, "added_cations_1e14_per_cm2": {"Eu": 1.81, "Pm": 5.44}, "method": "Learned potentials made this structure. NEP89 quenched the two films, and PET-MAD relaxed them, and then, with every mass set to 25 u, melted the middle of the stack at 5000 K, held it at 3200 K for 4.5 ps, cooled it to 1400 K in 9 ps and then to 100 K, and relaxed it. r²SCAN in VASP at 420 eV (PAW, Γ point, dipole correction) then relaxed it for up to 12 steps, towards 0.12 eV/Å. Atoms tagged 0 stayed where the potentials put them, and those tagged 2 moved as one body. A threshold shift is the vacuum step of a blank, which is the same stack with a layer of HfO₂, less this stack's. The learned potential is poor for open 4f shells, so it melted Y in place of Eu, and only the DFT relaxation tells the two apart. There Eu is trivalent, with its 4f electrons held in the core, so their levels are left out of the gap. The learned potential is poor for open 4f shells, so it melted La in place of Pm, and only the DFT relaxation tells the two apart. There Pm is trivalent, with its 4f electrons held in the core, so their levels are left out of the gap. Our DFT code has no PAW file of Eu, Gd or Yb with 4f in the core, so VASP calculated these cells. The undoped ones are our DFT code's.", "check_against_measurements": "This method missed its check: for six elements, differences between mean shifts were 0.32 V off, where 0.25 was allowed and predicting no change gives 0.44. That supports a large change's direction, and not its size. The other quantities are unchecked. No measured shift was compared for Eu. No measured shift was compared for Pm.", "limits": "There is no silicon channel, gate metal or fixed charge, and the layer was put at the interface by hand. The potentials have no explicit long-range electrostatics. PET-MAD's energies favour large dipoles more than r²SCAN's do, so it probably exaggerates differences between layers. The slab's free faces can set its gap. The melt's height is fixed by an assumed volume for each oxide, which the added thickness mostly repeats.", "note": "This is one small glass. Its step scatters from glass to glass by 0.6 to 1.2 V, depending on the layer, so only the mean of many is a prediction. A state's shares are of its weight inside VASP's PAW spheres, and another division would give other shares.", "caution": "Some of these results are doubtful; see the notes after them.", "zero_of_the_shifts": "The blank only adds HfO₂ to HfO₂, which should shift nothing, yet its vacuum step lies 0.26 ± 0.05 V from that of the stack with no layer, for an unknown cause. So the zero of these shifts is unsure by about that much, and those from the blank were mostly more negative than the measured ones.", "threshold_shift_of_all_cells_V": {"mean": -0.5, "standard_error": 0.063, "cells": 128, "mean_from_the_stack_with_no_layer": -0.236}, "r2SCAN": {"vacuum_step_hafnia_less_silica_eV": -1.141, "slab_gap_eV": 4.23, "highest_filled_state_shares": {"Si": 0.0, "O": 0.95, "Hf": 0.05, "Pm": 0.0, "Eu": 0.0}, "lowest_empty_state_shares": {"Si": 0.0, "O": 0.12, "Hf": 0.86, "Pm": 0.0, "Eu": 0.02}, "threshold_shift_V": -0.332, "largest_force_left_eV_per_angstrom": 0.701, "dopants": {"Eu": {"effective_coordination_number": 5.72, "oxygen_bond_angstrom": 2.37, "share_of_its_oxygens_on_Si": 0.0, "share_of_its_oxygens_on_Hf": 0.93}, "Pm": {"effective_coordination_number": 4.63, "oxygen_bond_angstrom": 2.314, "share_of_its_oxygens_on_Si": 0.48, "share_of_its_oxygens_on_Hf": 0.65}}, "Si_O_Si_bridges": 43, "oxygens_on_one_Si": 10, "O_O_bonds": 0}, "structure_from_the_learned_potentials": {"cell_angstrom": [10.5, 10.5, 29.0], "elements": "Si Si O O O O O Si O O Si O O O Si O O O Si O O Si Si O O O O Si O O O O Si O Si O Si O Si O O O O O Si O Si Si Si O O Si Si O O O O O O Si O O O O O Si O Si Si O Si O O O O Hf O Hf Hf Hf O O O O O O Hf Hf Hf O O O Hf Hf Hf O O O O O Hf O O O O Hf Hf O O Hf O Hf O O O Hf Hf O O O Hf Hf O O Hf O Hf Hf O Hf O Hf O O O O O O O O O O O O O Pm Pm O O Eu O O O Eu Pm O O Pm O Pm O Pm O O", "tags": "00011101010000001100100100011011000111101101111110000000010110110001011022212212211211211212211211212222111122221212121212111122212211111111222211111111111111111111", "positions_angstrom": [[7.484, 8.54, 6.016], [7.099, 0.85, 6.005], [1.597, 6.34, 5.674], [4.236, 0.665, 18.394], [5.093, 3.645, 11.684], [8.554, 10.304, 11.386], [4.735, 9.194, 8.683], [1.589, 7.912, 10.981], [6.748, 2.186, 5.139], [0.485, 0.678, 10.703], [2.865, 2.581, 6.141], [6.34, 3.605, 7.249], [8.898, 7.745, 6.063], [1.711, 3.65, 5.705], [1.023, 4.974, 6.316], [5.766, 0.5, 6.905], [4.799, 6.254, 11.325], [7.892, 4.617, 11.916], [5.43, 6.338, 5.78], [4.28, 2.982, 5.501], [6.48, 1.458, 11.578], [6.027, 9.98, 8.155], [9.657, 0.68, 7.835], [1.42, 3.849, 14.183], [5.428, 6.012, 7.395], [2.886, 7.628, 7.631], [1.308, 4.886, 7.918], [5.005, 4.889, 10.553], [1.456, 6.524, 10.158], [9.919, 5.189, 6.124], [6.743, 0.107, 9.454], [1.048, 6.554, 17.373], [6.574, 5.019, 8.032], [10.076, 2.051, 8.63], [5.82, 3.424, 5.708], [1.755, 2.839, 10.024], [6.94, 10.46, 11.062], [4.055, 1.283, 12.516], [10.303, 5.733, 16.72], [6.456, 7.503, 5.35], [4.262, 1.883, 9.946], [9.833, 5.105, 9.889], [7.07, 8.876, 7.564], [2.114, 7.863, 12.504], [9.371, 4.509, 11.357], [6.338, 4.851, 9.604], [10.466, 4.513, 13.979], [4.944, 2.005, 11.421], [9.893, 9.997, 10.516], [3.097, 2.569, 7.741], [2.08, 8.963, 5.545], [1.762, 10.338, 6.375], [2.645, 7.499, 6.026], [8.332, 1.097, 7.025], [2.472, 10.2, 7.819], [7.482, 9.965, 5.205], [10.321, 6.966, 8.075], [2.593, 8.809, 10.066], [4.007, 6.961, 5.337], [0.517, 5.834, 9.04], [6.133, 9.301, 11.784], [2.395, 1.121, 5.621], [9.521, 9.98, 8.937], [3.767, 4.425, 9.588], [0.201, 0.15, 6.705], [9.241, 6.435, 6.953], [7.943, 5.784, 7.645], [0.29, 2.178, 10.106], [3.154, 8.936, 8.553], [0.086, 8.64, 11.106], [3.2, 2.941, 9.287], [5.884, 4.93, 5.052], [5.628, 4.135, 21.931], [5.63, 7.636, 21.925], [8.156, 0.642, 22.125], [8.234, 6.77, 18.915], [8.153, 7.64, 22.122], [4.371, 0.635, 23.508], [2.886, 0.395, 19.849], [9.621, 4.138, 23.52], [2.901, 7.632, 22.116], [8.932, 6.537, 17.048], [2.474, 3.596, 17.833], [0.381, 0.648, 21.927], [6.479, 7.518, 18.21], [10.092, 1.678, 16.167], [4.373, 4.133, 23.514], [6.082, 6.574, 16.073], [1.352, 7.571, 19.156], [5.661, 2.387, 23.888], [6.249, 8.446, 15.329], [0.377, 4.135, 21.937], [9.622, 7.638, 23.509], [6.713, 10.332, 15.824], [6.11, 4.158, 19.721], [3.222, 2.381, 23.943], [4.636, 9.474, 20.137], [9.809, 1.656, 18.816], [0.413, 9.39, 23.871], [7.237, 1.699, 15.008], [1.79, 9.386, 22.404], [0.379, 7.634, 21.927], [2.905, 0.638, 22.118], [3.223, 9.383, 23.929], [8.086, 4.767, 18.926], [6.096, 0.479, 19.582], [2.868, 4.115, 19.732], [6.769, 6.192, 20.35], [8.472, 5.893, 23.942], [9.625, 0.639, 23.512], [5.632, 0.645, 21.929], [1.786, 2.385, 22.417], [4.39, 5.596, 19.732], [5.661, 9.386, 23.876], [1.959, 2.25, 20.235], [7.038, 5.888, 22.414], [3.005, 9.966, 16.824], [8.153, 4.139, 22.134], [7.164, 4.95, 15.658], [3.223, 5.888, 23.94], [5.149, 7.48, 19.786], [7.04, 9.39, 22.412], [10.356, 4.166, 17.143], [8.663, 9.945, 14.972], [9.277, 1.301, 14.479], [4.426, 2.941, 19.788], [4.37, 7.633, 23.504], [1.785, 5.883, 22.416], [8.474, 9.389, 23.94], [0.872, 2.159, 17.621], [0.412, 5.89, 23.888], [7.037, 2.389, 22.419], [2.979, 8.417, 18.251], [6.939, 2.269, 20.235], [6.942, 0.474, 17.715], [0.382, 0.458, 13.617], [7.437, 9.641, 20.222], [1.584, 0.299, 18.288], [1.574, 9.395, 20.347], [4.688, 0.214, 15.855], [8.474, 2.388, 23.948], [5.661, 5.887, 23.88], [0.413, 2.385, 23.891], [2.902, 4.134, 22.131], [4.114, 3.38, 15.037], [4.677, 7.932, 12.792], [0.273, 8.75, 14.092], [5.012, 6.17, 14.335], [9.859, 2.936, 11.186], [9.715, 10.393, 19.998], [4.444, 6.051, 16.948], [2.067, 9.064, 15.348], [9.846, 8.071, 19.231], [4.347, 2.448, 16.983], [3.009, 5.359, 15.465], [6.009, 3.524, 17.828], [2.342, 1.405, 16.271], [2.46, 1.772, 13.973], [10.354, 5.2, 12.504], [8.171, 3.083, 17.284], [1.784, 5.914, 20.182], [6.606, 3.938, 13.756], [0.002, 5.82, 15.051], [9.263, 3.434, 14.181]]}, "structure_after_r2SCAN": {"cell_angstrom": [10.5, 10.5, 29.0], "elements": "Si Si O O O O O Si O O Si O O O Si O O O Si O O Si Si O O O O Si O O O O Si O Si O Si O Si O O O O O Si O Si Si Si O O Si Si O O O O O O Si O O O O O Si O Si Si O Si O O O O Hf O Hf Hf Hf O O O O O O Hf Hf Hf O O O Hf Hf Hf O O O O O Hf O O O O Hf Hf O O Hf O Hf O O O Hf Hf O O O Hf Hf O O Hf O Hf Hf O Hf O Hf O O O O O O O O O O O O O Pm Pm O O Eu O O O Eu Pm O O Pm O Pm O Pm O O", "tags": "00011101010000001100100100011011000111101101111110000000010110110001011022212212211211211212211211212222111122221212121212111122212211111111222211111111111111111111", "positions_angstrom": [[7.484, 8.54, 6.016], [7.099, 0.85, 6.005], [1.597, 6.34, 5.674], [4.816, 0.555, 18.151], [5.167, 3.635, 11.659], [8.602, 10.286, 11.376], [4.735, 9.194, 8.683], [1.599, 7.871, 10.924], [6.748, 2.186, 5.139], [0.524, 0.613, 10.646], [2.865, 2.581, 6.141], [6.34, 3.605, 7.249], [8.898, 7.745, 6.063], [1.711, 3.65, 5.705], [1.023, 4.974, 6.316], [5.766, 0.5, 6.905], [4.806, 6.281, 11.332], [8.003, 4.579, 11.89], [5.43, 6.338, 5.78], [4.28, 2.982, 5.501], [6.604, 1.506, 11.539], [6.027, 9.98, 8.155], [9.657, 0.68, 7.835], [1.943, 3.916, 13.766], [5.428, 6.012, 7.395], [2.886, 7.628, 7.631], [1.308, 4.886, 7.918], [5.012, 4.918, 10.563], [1.463, 6.483, 10.126], [9.919, 5.189, 6.124], [6.744, 0.066, 9.476], [1.743, 6.532, 17.031], [6.574, 5.019, 8.032], [10.076, 2.051, 8.63], [5.82, 3.424, 5.708], [1.814, 2.778, 10.022], [6.989, 10.451, 11.084], [4.172, 1.18, 12.322], [10.997, 5.74, 16.396], [6.456, 7.503, 5.35], [4.397, 1.936, 9.832], [9.828, 5.028, 9.807], [7.07, 8.876, 7.564], [2.204, 7.812, 12.412], [9.462, 4.46, 11.303], [6.337, 4.875, 9.605], [10.974, 4.567, 13.711], [5.055, 2.0, 11.307], [9.915, 9.949, 10.487], [3.097, 2.569, 7.741], [2.08, 8.963, 5.545], [1.762, 10.338, 6.375], [2.645, 7.499, 6.026], [8.332, 1.097, 7.025], [2.472, 10.2, 7.819], [7.482, 9.965, 5.205], [10.321, 6.966, 8.075], [2.585, 8.804, 10.047], [4.007, 6.961, 5.337], [0.508, 5.814, 9.019], [6.173, 9.346, 11.873], [2.395, 1.121, 5.621], [9.517, 9.96, 8.915], [3.762, 4.445, 9.615], [0.201, 0.15, 6.705], [9.241, 6.435, 6.953], [7.943, 5.784, 7.645], [0.345, 2.126, 10.088], [3.154, 8.936, 8.553], [0.111, 8.597, 11.092], [3.242, 2.952, 9.272], [5.884, 4.93, 5.052], [6.315, 3.911, 21.635], [6.317, 7.412, 21.628], [8.842, 0.418, 21.829], [8.864, 6.617, 18.601], [8.84, 7.416, 21.826], [5.058, 0.411, 23.212], [3.456, 0.177, 19.53], [10.308, 3.914, 23.224], [3.588, 7.408, 21.819], [9.532, 6.325, 16.707], [2.977, 3.525, 17.642], [1.068, 0.424, 21.631], [7.065, 7.224, 17.895], [10.442, 1.696, 16.028], [5.06, 3.909, 23.218], [6.369, 6.494, 15.871], [1.994, 7.445, 18.878], [6.348, 2.163, 23.592], [6.704, 8.407, 15.259], [1.064, 3.912, 21.641], [10.308, 7.414, 23.213], [7.211, 10.254, 15.565], [6.916, 3.89, 19.378], [3.909, 2.157, 23.647], [5.255, 9.239, 19.809], [10.486, 1.669, 18.729], [1.1, 9.166, 23.575], [7.722, 1.736, 14.706], [2.477, 9.162, 22.108], [1.066, 7.41, 21.63], [3.592, 0.414, 21.822], [3.91, 9.159, 23.633], [8.8, 4.629, 18.552], [6.694, 0.211, 19.29], [3.545, 4.012, 19.489], [7.524, 5.975, 20.067], [9.159, 5.669, 23.646], [10.312, 0.415, 23.216], [6.319, 0.422, 21.633], [2.473, 2.162, 22.121], [5.065, 5.481, 19.608], [6.348, 9.162, 23.58], [2.763, 2.081, 20.012], [7.724, 5.664, 22.118], [3.557, 9.984, 16.516], [8.84, 3.915, 21.838], [7.433, 4.973, 15.204], [3.91, 5.664, 23.644], [5.866, 7.247, 19.586], [7.727, 9.166, 22.116], [11.112, 4.16, 16.735], [9.169, 9.95, 14.721], [9.753, 1.322, 14.28], [5.143, 2.935, 19.233], [5.057, 7.409, 23.208], [2.472, 5.659, 22.12], [9.161, 9.165, 23.644], [1.348, 2.139, 17.41], [1.099, 5.666, 23.592], [7.724, 2.165, 22.123], [3.47, 8.448, 17.88], [7.542, 2.024, 19.99], [7.48, 0.059, 17.463], [0.896, 0.537, 13.507], [8.017, 9.351, 19.952], [2.092, 0.228, 18.058], [2.208, 9.161, 20.071], [5.226, 0.275, 15.602], [9.161, 2.164, 23.652], [6.348, 5.663, 23.584], [1.1, 2.161, 23.595], [3.589, 3.91, 21.835], [4.612, 3.335, 14.758], [4.645, 7.966, 12.746], [0.767, 8.851, 13.992], [5.002, 6.433, 14.342], [9.926, 2.874, 11.186], [10.347, 10.292, 19.694], [4.956, 5.629, 16.87], [2.722, 9.109, 14.961], [10.501, 7.854, 18.879], [4.946, 2.473, 16.84], [3.404, 5.213, 15.403], [6.891, 3.232, 17.495], [2.803, 1.369, 16.054], [2.867, 1.872, 13.87], [10.559, 5.197, 12.295], [8.81, 3.61, 16.469], [2.441, 5.766, 19.879], [6.764, 3.64, 13.533], [0.677, 5.895, 14.739], [9.821, 3.49, 14.135]]}, "notes_on_the_results": {"known_limit": "Where our DFT code holds a lanthanide's 4f shell in the core, it uses pslibrary's PAW files with an added f projector. That projector was set by agreement with VASP, so a repeat in VASP isn't wholly independent. "}, "run_times": ["melt and quench of 2 cells with the learned potential PET-MAD, 64 runs (164 atoms): 1,916 to 7,999 s each on 4 vCPUs (AMD EPYC, Intel Xeon).", "r²SCAN relaxation in VASP, 128 runs (164 atoms): 861 to 7,116 s each on 16 vCPUs (AMD EPYC, Intel Xeon).", "HSE06 single point in VASP, 4 runs (164 atoms): 1,146 to 2,007 s each on 16 vCPUs (AMD EPYC)."]}